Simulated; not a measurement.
{"formula": "TiVO4", "space_group": "C2/m", "property": "vacancy", "of": {"defect": "Ti vacancy", "charge": 0}, "method": {"name": "r²SCAN+U (U = 1.4 eV on Ti and 1 eV on V) supercell, relaxed in a fixed cell", "program": "dft", "known_error": ""}, "notes": ["Only the neutral defect was calculated, though in a crystal with a gap a charged one may cost less.", "The remaining notes are on the crystal's structure and ground state.", "r²SCAN+U can choose the wrong magnetic order, or give one to a crystal that really has none.", "A U can give moments to a compound with one d electron that really has none, as it does the metal SrVO₃, and VO₂, whose ions really pair."], "caution": "The crystal's structure or ground state is in some doubt; see the notes after the results.", "structure": {"cell": {"a": 12.203, "b": 3.741, "c": 6.45, "beta": 106.91}, "sites": [["Ti", "4i", 0.1006, 0, 0.197], ["V", "4i", 0.1982, 0, 0.7809], ["O", "4i", 0.0576, 0, 0.8724], ["O", "4i", 0.1337, 0, 0.5147], ["O", "4i", 0.2614, 0, 0.1454], ["O", "4i", 0.3593, 0, 0.7856]], "relaxed_in": "r²SCAN+U (U = 1.4 eV on Ti and 1 eV on V)", "starting_structure": "a calculated one from the Alexandria database"}, "values": {"formation_energy_with_its_atom_put_in_its_element_eV": null, "element_as": null, "change_of_net_moment_muB": null}, "ground_state": {"method": "r²SCAN+U", "program": "dft", "energy_above_hull_meV_per_atom": 5, "magnetic_order": "ferromagnetic", "kind_of_order_is_decided_in_this_method": false}, "notes_on_the_results": {"notes": ["Its energy isn't settled. It changes the moments of atoms over 5.2 Å away by up to 1.4 μB, so the supercell has left the crystal's magnetic state. In a supercell of 108 atoms that repeats every 11.2 Å, the calculation gave 8.49 eV for the vacancy, against Ti's fitted energy. The cell's net moment changed by −6.00 μB. A lone vacancy's energy in this crystal may be very different, so nothing here counts as a value. A learned potential (PET-OMat) gave DFT its first guess. Five further starting structures for DFT had a new bond or two between the vacancy's anions, or one anion moved into the empty site. Those gave no clearly lower form.", "The remaining notes are on the crystal's structure and ground state.", "The magnetic order is undecided, since the lowest states are too close to rank with confidence."]}, "run_times": {"this_property": ["The learned potential PET-OMat, relaxations of a supercell with a vacancy (107 atoms, 1 defect position): 1.8 min on 16 vCPUs (AMD EPYC).", "r²SCAN+U relaxation in a fixed cell, 19 runs (6 k-points, spin-polarised): from 2.1 min (107 atoms, 7 steps) to 14 min (107 atoms, 25 steps) on 16 vCPUs (AMD EPYC), summing to 2.4 h.", "r²SCAN+U single point, 2 runs (12 atoms, spin-polarised): 19 s (144 k-points) and 20 s (54 k-points) on 4 vCPUs (AMD EPYC).", "r²SCAN+U single point, 2 runs (107 atoms, 16 k-points, spin-polarised): 2.0 to 2.3 min each on 16 vCPUs (AMD EPYC).", "Together these used 40 vCPU-hours.", "Its runs, timed or not, include those on the perfect crystal, but not any shared ones behind its element's energy."]}}